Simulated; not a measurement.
{"formula": "Zr3Ni2In3", "space_group": "P-62m", "property": "relaxed structure and formation energy", "method": {"name": "r²SCAN", "program": "dft", "known_error": "On alloys and other crystals with few anions or none in our tests, it missed measured formation enthalpies by 0.05 eV per atom and volumes by 1.5% on average. Its competing phases and elements may have used any of our builds. Put on one zero, their energies agreed within 0.13 meV per atom in nine of ten, but about one magnetic run in fifty ended in another state."}, "notes": ["A learned potential took the relaxation's first steps, and DFT finished it. No distortion of lower symmetry was looked for, except any that an order of spins or orbitals brings, so the crystal may be unstable against one.", "The hull is built from a list of measured and predicted phases of these elements, in the same method. Most of those were relaxed by a learned potential and then loosely by DFT, which in a few left the potential's cell as it was.", "In our tests the cohesive energies of 22 transition metals missed by 0.4 eV per atom on average, and a compound carries its elements' errors in proportion.", "The states at the Fermi level are averaged over about 0.1 eV.", "The formation energy is relative to ω-Zr (lower in r²SCAN than its usual form), ferromagnetic fcc Ni and tetragonal In.", "Our list of phases has no other structure of this formula, so none was compared."], "structure": {"cell": {"a": 7.218, "c": 3.384}, "sites": [["Zr", "3f", 0.4209, 0, 0], ["Ni", "2d", "1/3", "2/3", 0.5], ["In", "3g", 0.7626, 0, 0.5]], "relaxed_in": "r²SCAN", "before_relaxation": {"source": "a calculated one from the Alexandria database", "space_group": "P-62m", "cell": {"a": 7.316, "c": 3.361}, "sites": [["Zr", "3f", 0.4193, 0, 0], ["Ni", "2d", "1/3", "2/3", 0.5], ["In", "3g", 0.7628, 0, 0.5]]}}, "values": {"formation_energy_eV_per_atom": -0.457, "energy_above_hull_meV_per_atom": 34, "cohesive_energy_eV_per_atom": 4.65, "band_gap_eV": 0.0, "states_at_fermi_level_per_eV_per_atom": 0.65, "unenhanced_sommerfeld_coefficient_mJ_per_K2_per_mol_of_atoms": 1.53, "density_g_per_cm3": 8.0, "volume_Å3_per_atom": 19.08, "magnetic_order": "none", "dimensions_of_bonding": 3, "is_polar": false, "nearest_neighbours_Å": {"Zr–Ni": 2.74, "Ni–In": 2.82}, "neighbours": {"Zr": "4 Ni at 2.74 Å, 6 In (2 at 2.99 and 4 at 3.13 Å) and 2 Zr at 3.38 Å", "Ni": "6 Zr at 2.74 Å and 3 In at 2.82 Å", "In": "2 Ni at 2.82 Å, 4 In (2 at 2.97 and 2 at 3.38 Å) and 6 Zr (2 at 2.99 and 4 at 3.13 Å)"}, "shortest_distances_of_other_pairs_Å": {"Ni–Ni": 3.38}, "lowest_mixture_of_other_formulas": [{"formula": "Zr2Ni2In", "space_group": "P4/mbm", "share_of_atoms": 0.625, "formation_energy_eV_per_atom": -0.546, "structure_is_from": "the Materials Project"}, {"formula": "ZrIn2", "space_group": "I4_1/amd", "share_of_atoms": 0.375, "formation_energy_eV_per_atom": -0.4, "structure_is_from": "the Materials Project"}], "energy_above_that_mixture_meV_per_atom": 34}, "notes_on_the_results": {"notes": ["No lower state came from starting with parallel or opposed spins. The first, coarse run had moments, which died in the relaxation."]}, "run_times": {"relaxation_and_ground_state": ["The learned potential PET-OMat, first guess at the structure, which DFT may not use (8 atoms): 10 s on 4 vCPUs (AMD EPYC).", "r²SCAN single point, 11 runs: from 8 s (8 atoms, 300 k-points, light settings) to 52 s (16 atoms, 150 k-points, spin-polarised, light settings) on 4 vCPUs (AMD EPYC), summing to 3.5 min.", "r²SCAN single point (16 atoms, 198 k-points, spin-polarised, light settings): 27 s on 16 vCPUs (AMD EPYC).", "r²SCAN relaxation, 2 runs (8 atoms, 275 k-points, spin-polarised, 5 steps): 9 to 12 s each on 16 vCPUs (AMD EPYC).", "r²SCAN single point with band energies (8 atoms, 432 k-points, bands at 140 k-points): 40 s on 4 vCPUs (Intel Xeon).", "Together these used 30 vCPU-minutes."]}}